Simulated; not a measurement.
{"formula": "Ti3NbIn2N2", "space_group": "P3m1", "property": "electric field gradients and quadrupole couplings", "method": {"name": "r²SCAN", "program": "dft", "known_error": "In our tests on 74 crystals, none a known magnet or with a U, 83 quadrupole couplings lay typically 10% from the measured ones, but small ones can be far off, and in four salts with nearly degenerate d orbitals Fe's Mössbauer splittings were mostly 1.6 to 3 times too large."}, "notes": ["The gradients are for atoms at rest. Vzz is the tensor's principal value of largest size. A coupling is the size of eQVzz/h, for the isotope's tabulated quadrupole moment Q (Stone, IAEA, INDC(NDS)-0833, 2021). A site's number counts its element's sites in the structure's order.", "Spin–orbit coupling is left out, which can move the gradients at and beside In. In our tests it moved some heavy elements' by next to nothing, and Bi's in Bi₂Se₃ by over half.", "The gradients are those of the magnetic state, whose order, uneven filling of the orbitals or slight distortion can give a site a gradient or an asymmetry that the structure's symmetry forbids. Where it makes a site's atoms differ, the largest is given. An NQR line leaves out the hyperfine field of that order, which would split it."], "caution": "Some of these results are doubtful; see the notes after them.", "structure": {"cell": {"a": 3.085, "c": 14.154}, "sites": [["Ti", "1a", 0, 0, 0], ["Ti", "1a", 0, 0, 0.3374], ["Ti", "1b", "1/3", "2/3", 0.4939], ["Nb", "1b", "1/3", "2/3", 0.8346], ["In", "1a", 0, 0, 0.6623], ["In", "1b", "1/3", "2/3", 0.1689], ["N", "1c", "2/3", "1/3", 0.4154], ["N", "1c", "2/3", "1/3", 0.9263]], "relaxed_in": "r²SCAN", "starting_structure": "a calculated one, made by putting other elements into a structure from the Materials Project or the Crystallography Open Database and relaxing it with the learned potential PET-OMat"}, "values": {"sites": {"Ti1": {"Vzz_1e21_V_per_m2": 1.64, "asymmetry": 0.0, "isotope": "49Ti", "quadrupole_coupling_size_MHz": 9.81, "highest_NQR_line_MHz": 2.1}, "Ti2": {"Vzz_1e21_V_per_m2": 1.56, "asymmetry": 0.0, "isotope": "49Ti", "quadrupole_coupling_size_MHz": 9.32, "highest_NQR_line_MHz": 2.0}, "Ti3": {"Vzz_1e21_V_per_m2": 1.73, "asymmetry": 0.0, "isotope": "49Ti", "quadrupole_coupling_size_MHz": 10.4, "highest_NQR_line_MHz": 2.22}, "Nb": {"Vzz_1e21_V_per_m2": 3.65, "asymmetry": 0.0, "isotope": "93Nb", "quadrupole_coupling_size_MHz": 28.3, "highest_NQR_line_MHz": 4.71}, "In1": {"Vzz_1e21_V_per_m2": -21.9, "asymmetry": 0.0, "Vzz_axis": "along c", "isotope": "115In", "quadrupole_coupling_size_MHz": 409, "highest_NQR_line_MHz": 68.1}, "In2": {"Vzz_1e21_V_per_m2": -22.1, "asymmetry": 0.0, "Vzz_axis": "along c", "isotope": "115In", "quadrupole_coupling_size_MHz": 412, "highest_NQR_line_MHz": 68.7}, "N1": {"Vzz_1e21_V_per_m2": -0.1, "asymmetry": 0.0, "isotope": "14N", "quadrupole_coupling_size_MHz": 0.048, "highest_NQR_line_MHz": 0.036}, "N2": {"Vzz_1e21_V_per_m2": -0.01}}}, "ground_state": {"method": "r²SCAN", "program": "dft", "energy_above_hull_meV_per_atom": 36, "magnetic_order": "ferromagnetic", "kind_of_order_is_decided_in_this_method": false}, "notes_on_the_results": {"notes": ["By Löwdin's projections, In1's p orbital along the axis of Vzz holds 1.04 electrons, and the two across it 0.65 each on average; In2's p orbital along the axis of Vzz holds 1.09 electrons, and the two across it 0.67 each on average. These counts move charge from anions to cations, so they compare only between sites with like neighbours, and to about 0.03 electron. In our tests such counts followed large changes of a gradient, but not always those of about 10%.", "At Ti1, Ti2, Ti3, Nb, N1 and N2, a coarser mesh of k-points may change the gradient by up to a quarter, or by 0.04 × 10²¹ V/m² where it is small.", "At N2 the asymmetry comes out as 0.00, and 14N's coupling and highest NQR line as 0.0032 and 0.0024 MHz. Only Vzz is given as a value, and it shows only that the gradient is near zero, since in a metal so small a one may be mostly the k-mesh's noise.", "The remaining notes are on the crystal's structure and ground state.", "The magnetic order is undecided, since the lowest states are too close to rank with confidence. DFT often gives a metal weak moments that the real one lacks, so this one's may not be real."]}, "run_times": {"this_property": ["r²SCAN single point with electric field gradients, 2 runs (8 atoms, spin-polarised): 71 s (1,764 k-points) and 1.7 min (4,056 k-points) on 16 vCPUs (AMD EPYC).", "r²SCAN single point (8 atoms, 972 k-points, spin-polarised): 35 s on 16 vCPUs (AMD EPYC).", "Together these used 56 vCPU-minutes."]}}